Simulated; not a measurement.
{"formula": "Ba2YAlSe5", "space_group": "P-1", "property": "point defect", "of": {"defect": "Se vacancy", "site": ["Se", "2i", 0.008, 0.7582, 0.5057]}, "method": {"name": "DD-RSH-CAM supercell at one k-point, with the atoms held where r²SCAN+rVV10 left them after a search in PBEsol, and corrected for its size", "program": "VASP 6.6.1, with our DFT code for the band gap and the permittivities, and pydefect 0.10.1 for the correction", "known_error": "Seven anion vacancies' levels were 0.2 eV from measured ones on average."}, "notes": ["Only the nearest neighbours are listed, so longer bonds may be left out.", "The remaining notes are on the crystal's structure and ground state.", "The gap in r²SCAN+rVV10 is typically 20 to 30% too narrow, by our tests."], "caution": "Some of these results are doubtful; see the notes after them.", "values": {"host_band_gap_eV": 3.03, "stable_charges": [2, 0], "further_charges_may_be_stable": true, "transition_levels": [{"charges": "+2/0", "above_valence_band_eV": 1.82, "below_conduction_band_eV": 1.21}]}, "structure": {"cell": {"a": 7.293, "b": 8.683, "c": 9.424, "alpha": 103.57, "beta": 102.9, "gamma": 107.46}, "sites": [["Ba", "2i", 0.1308, 0.4759, 0.2893], ["Ba", "2i", 0.1627, 0.991, 0.2951], ["Y", "2i", 0.4977, 0.2295, 0.998], ["Al", "2i", 0.3044, 0.3717, 0.6899], ["Se", "2i", 0.008, 0.7582, 0.5057], ["Se", "2i", 0.2037, 0.9108, 0.9453], ["Se", "2i", 0.2117, 0.4076, 0.9252], ["Se", "2i", 0.4815, 0.6499, 0.6876], ["Se", "2i", 0.488, 0.1866, 0.6852]], "relaxed_in": "r²SCAN+rVV10", "starting_structure": "a guess, made by putting other elements into another crystal's structure, and relaxing or resizing it with learned potentials"}, "ground_state": {"method": "r²SCAN+rVV10", "program": "our DFT code", "energy_above_hull_meV_per_atom": 0, "magnetic_order": "none"}, "notes_on_the_results": {"notes": ["Charges from +2 to 0 were calculated, in a supercell of 54 atoms whose images lie 10.6 Å apart. There, at one mean-value k-point, away from Γ, VASP relaxed eight defect structures with PBEsol, and then, with r²SCAN+rVV10, the best at each charge that the defect held. A relaxation stops, often at its first step in the second functional, once it is predicted to gain under 4 meV more in the first or 8 meV in the second, and that gain is counted. One that runs out of steps may have up to 50 meV left. The size correction (after Kumagai and Oba) uses a static permittivity of 11.5 to 12.5 by axis. Of three sites it is on the one that is lowest at a charge of +2, by 0.14 and 0.40 eV in PBEsol. Its other charges were started only there, and on another site its levels may differ. Of the five sites that Se has, only three were calculated.", "VASP then ran DD-RSH-CAM on three of the defect's structures and on the perfect cell, with the atoms held. Those are the states that were stable in r²SCAN or might become so, and the hybrid hasn't tested any other charge. The valence-band top is the perfect cell's highest level, moved by r²SCAN's step from its k-point to the true top, and the gap of 3.0 eV is DD-RSH-CAM's by our DFT code. DD-RSH-CAM's share of exact exchange falls from 100% at short range to 18% at long range, which is the inverse of the crystal's electronic permittivity, and is half way between at 0.4 Å.", "As the Fermi level rises through the gap, the defect's charge goes from +2 to 0. (+2/0) lies 1.82 eV above the valence-band top and 1.21 eV below the conduction-band bottom. It takes more than one electron at once, but there the charge +1 lies 0.05 eV higher, so near that a negative U isn't shown. No negative state was found to be stable in the gap.", "Counting from the valence-band top, the study from r²SCAN+rVV10's energies, in HSE06's gap of 2.5 eV, has (+2/+1) at 1.28 eV; (+1/0) at 1.41 eV. That puts (+2/+1) 1.25 eV and (+1/0) 1.12 eV below HSE06's conduction-band bottom.", "At a charge of +2, one Al atom nearby moves 1.0 Å away from the site, and then has 4 Se at 2.31 to 2.67 Å. At a charge of 0, its nearest Al (at first 2.34 Å away) moves about 0.4 Å inwards.", "No run was made at a negative charge, since the search stops where PBEsol shows no level of the defect's own for more electrons, so such a state isn't ruled out."]}, "run_times": {"this_property": ["Our DFT code, r²SCAN DFPT permittivity and Born charges with their ground state (18 atoms, 36 k-points, further k-points of its own for the field's response): 41 s on 16 vCPUs (AMD EPYC).", "Our DFT code, RPA@r²SCAN dielectric matrix at one q-point with its ground state (18 atoms, 2 k-points, 2,190 empty bands, 100 eV screening cutoff): 52 s on 16 vCPUs (AMD EPYC).", "Our DFT code, DD-RSH-CAM single point (18 atoms, 24 k-points): 6.2 min on 32 vCPUs (Intel Xeon).", "Our DFT code, DD-RSH-CAM's screened stand-in single point with band energies (18 atoms, 24 k-points, bands at 1 k-point): 4.8 min on 32 vCPUs (Intel Xeon).", "Our DFT code, r²SCAN single point (18 atoms, 24 k-points): 19 s on 4 vCPUs (AMD EPYC).", "Our DFT code, r²SCAN single point (18 atoms, 80 k-points): 17 s on 16 vCPUs (AMD EPYC).", "Our DFT code, r²SCAN single point with band energies, 3 runs (18 atoms, 24 k-points): from 10 s (bands at 14 k-points) to 22 s (bands at 93 k-points) on 16 vCPUs (AMD EPYC), summing to 44 s.", "Our DFT code, HSE06 single point with band energies (18 atoms, 24 k-points, bands at 1 k-point): 3.9 min on 32 vCPUs (Intel Xeon).", "Our DFT code, r²SCAN single point with band energies (18 atoms, 36 k-points, bands at 4 k-points): 8 s on 16 vCPUs (AMD EPYC).", "Our DFT code, r²SCAN DFPT Γ-point phonons, permittivity and Born charges with their ground state (18 atoms, 36 k-points, further k-points of its own for the field's response): 94 s on 16 vCPUs (AMD EPYC).", "pydefect, finite-size charge corrections, 10 runs: 2 to 3 s each on 4 vCPUs, summing to 22 s.", "Its runs, timed or not, include those on the perfect crystal, and the semilocal search for the defect's structures."]}}